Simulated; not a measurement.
{"material": "amorphous Sc₀.₈Ba₀.₂O₁.₄ on GaN", "family": "amorphous insulators on GaN and silicon carbide", "design": {"channel": "GaN", "host": "Sc", "guest": "Ba", "share": 0.2, "nitrogen": 0}, "what": "one cell of amorphous Sc₀.₈Ba₀.₂O₁.₄", "formula": "Ba9Sc36O63", "method": "Quenched from the melt with the learned potential PET-MAD, which also gave the vibrations, and relaxed with its cell in r²SCAN (our DFT code). The gap with vibrations is from one snapshot, so its difference from the gap at rest is noisy. A gap is at Γ. It passes over one filled level for every 20 anions, and up to as many empty ones that are spread over fewer than ten atoms. Our DFT code is version 0.2.0, and VASP is version 6.6.1, in our patched build r10. PET-MAD gives forces in two ways, as the gradient of its energy and by a quicker direct prediction, which needn't agree with it. This cell was quenched with the gradient, and the glasses in the method's own check against measurements with the direct forces. The optical permittivity is from r²SCAN in VASP.", "check_against_measurements": {"summary": "Barriers for holes were compared with 18 photoemission values from three groups, mostly of simple oxides on GaN. A change of insulator within one group's values was 0.63 eV off, against 1.03 eV for predicting no change, but among the metal oxides alone it was hardly better than predicting no change. Barriers for electrons failed the same check (1.6 eV off, no better than no change), and oxynitrides, the interface's own dipole and the other properties are unchecked.", "properties": {"barrier for holes": {"bar": "missed, with an error in a change of 0.63 eV, where 0.5 was allowed and predicting no change gives 1.03", "least_change_taken_as_resolved": "0.65 eV"}}, "failed": {"barrier for electrons": "an error in a change of 1.63 eV, against a bar of 0.50 and 1.60 for predicting no change"}}, "known_limit": "Against 12 measured cases on GaN and SiC, ten of this method's conduction edges were within about 0.8 eV, as often high as low. MgO's was about 3 eV too low, and that of an oxide of Al and Ti 1.5 eV too high. So a change in the barrier for electrons between insulators was no better than predicting none.", "caveats": ["By our own rule, a cell is partly crystallised if its cations' strongest Bragg peak is over half a perfect crystal's. Glassy ones have 0.15 to 0.4 of it, and some lie between.", "The hybrid's gaps of these glasses can miss those of real films by about 2 eV either way. Silica's is 9.9 eV against a measured 8.9 (Afanas'ev and Stesmans, 2000), and MgO's barriers on GaN are 2.3 eV for holes and 0.1 for electrons, against a measured 1.2 and 2.8 (Supardan and colleagues, 2019)."], "quench_ps": 13.8, "partly_crystallised": false, "density_g_cm3": 3.981, "optical_permittivity_zz": 3.726, "gap_ev": {"r2scan": 3.935, "hse06": 4.947, "dielectric_dependent_pbe0": 5.857, "dielectric_dependent_pbe0_with_vibrations": 5.521}, "cations": {"Ba": {"anions_around": 5.889, "median_bond_angstrom": 2.729}, "Sc": {"anions_around": 5.556, "median_bond_angstrom": 2.089}}, "largest_force_left_ev_angstrom": 0.037, "structure_from_learned_potential": {"lattice_angstrom": [[11.742, 0.0, 0.0], [0.0, 11.742, 0.0], [0.0, 0.0, 11.742]], "sites_fractional": [["Ba", 0.7873, 0.4816, 0.2216], ["O", 0.0322, 0.6642, 0.042], ["O", 0.1015, 0.5974, 0.294], ["Ba", 0.6874, 0.8261, 0.2746], ["Sc", 0.5469, 0.3592, 0.0879], ["O", 0.9015, 0.4711, 0.709], ["O", 0.4129, 0.1653, 0.3715], ["Sc", 0.3794, 0.4275, 0.5759], ["O", 0.8699, 0.7877, 0.736], ["O", 0.2297, 0.3869, 0.422], ["O", 0.1855, 0.3495, 0.1187], ["O", 0.7198, 0.4145, 0.5101], ["O", 0.6001, 0.6124, 0.3222], ["O", 0.5238, 0.1585, 0.8293], ["Sc", 0.5169, 0.0925, 0.0027], ["Ba", 0.3937, 0.9561, 0.2337], ["Sc", 0.512, 0.6807, 0.7148], ["O", 0.5125, 0.4042, 0.7059], ["Ba", 0.4074, 0.7794, 0.9745], ["Sc", 0.7015, 0.1453, 0.8081], ["O", 0.8163, 0.7786, 0.1094], ["Ba", 0.0477, 0.0106, 0.4307], ["Sc", 0.0886, 0.5013, 0.1177], ["Sc", 0.5226, 0.9476, 0.7374], ["O", 0.3291, 0.599, 0.8863], ["O", 0.2023, 0.8364, 0.8824], ["O", 0.3336, 0.0448, 0.0233], ["Sc", 0.3973, 0.1361, 0.5503], ["O", 0.712, 0.3346, 0.8049], ["O", 0.4513, 0.4966, 0.1287], ["O", 0.7965, 0.0398, 0.9026], ["O", 0.6973, 0.451, 0.0078], ["Sc", 0.9303, 0.2903, 0.6727], ["Sc", 0.5604, 0.2587, 0.3776], ["O", 0.0001, 0.943, 0.998], ["Sc", 0.4558, 0.6327, 0.2335], ["O", 0.6726, 0.0215, 0.6955], ["O", 0.3276, 0.7292, 0.3139], ["O", 0.2487, 0.5134, 0.6284], ["Sc", 0.8535, 0.516, 0.5448], ["Ba", 0.7192, 0.8382, 0.9212], ["O", 0.6093, 0.629, 0.8449], ["Ba", 0.8781, 0.593, 0.8814], ["Sc", 0.0857, 0.3208, 0.9156], ["Sc", 0.6506, 0.3223, 0.631], ["Sc", 0.0377, 0.2539, 0.1726], ["O", 0.9227, 0.2271, 0.8649], ["Sc", 0.6002, 0.5457, 0.4744], ["O", 0.9508, 0.3922, 0.0294], ["O", 0.7044, 0.9179, 0.4807], ["Sc", 0.9837, 0.7003, 0.3891], ["Sc", 0.1678, 0.6543, 0.9109], ["Sc", 0.255, 0.9134, 0.7332], ["O", 0.7232, 0.6371, 0.5634], ["Sc", 0.9756, 0.8108, 0.1082], ["O", 0.1321, 0.1573, 0.2752], ["O", 0.4375, 0.2285, 0.097], ["O", 0.0713, 0.6377, 0.77], ["O", 0.4669, 0.5978, 0.5694], ["O", 0.9898, 0.3911, 0.5315], ["O", 0.2438, 0.6053, 0.1003], ["O", 0.6367, 0.3137, 0.2305], ["O", 0.9238, 0.8123, 0.5088], ["O", 0.0948, 0.3272, 0.7401], ["O", 0.6678, 0.2147, 0.0149], ["O", 0.4701, 0.3958, 0.9305], ["O", 0.876, 0.5771, 0.3838], ["O", 0.1382, 0.483, 0.942], ["O", 0.3945, 0.8016, 0.7372], ["O", 0.4973, 0.4005, 0.4508], ["Sc", 0.7992, 0.3205, 0.9642], ["O", 0.5348, 0.945, 0.9068], ["Sc", 0.6029, 0.4641, 0.8573], ["Sc", 0.1703, 0.1844, 0.6683], ["Sc", 0.4153, 0.2856, 0.8074], ["O", 0.1387, 0.8601, 0.6227], ["O", 0.8764, 0.1716, 0.1388], ["Sc", 0.0127, 0.7471, 0.6464], ["Sc", 0.1768, 0.9687, 0.9897], ["O", 0.7803, 0.2019, 0.6396], ["O", 0.5075, 0.774, 0.1653], ["O", 0.0972, 0.1602, 0.0205], ["O", 0.3859, 0.0043, 0.6469], ["O", 0.6147, 0.809, 0.6952], ["O", 0.2259, 0.1314, 0.5043], ["O", 0.1739, 0.0578, 0.7845], ["Sc", 0.9284, 0.0978, 0.9947], ["Sc", 0.3214, 0.4761, 0.9987], ["O", 0.0321, 0.8185, 0.2719], ["O", 0.0021, 0.3956, 0.2552], ["Sc", 0.275, 0.2098, 0.0533], ["O", 0.2134, 0.8673, 0.1208], ["Sc", 0.6999, 0.0784, 0.5279], ["O", 0.0131, 0.1471, 0.6129], ["Sc", 0.2508, 0.2327, 0.3675], ["Sc", 0.076, 0.4561, 0.3968], ["Sc", 0.0892, 0.4925, 0.67], ["Ba", 0.281, 0.7019, 0.5257], ["O", 0.6946, 0.1389, 0.3622], ["O", 0.2714, 0.2911, 0.9063], ["O", 0.3373, 0.2647, 0.6503], ["O", 0.5962, 0.0298, 0.1464], ["Ba", 0.958, 0.995, 0.7515], ["Sc", 0.7551, 0.8008, 0.5957], ["O", 0.5652, 0.1917, 0.5484], ["Sc", 0.7052, 0.155, 0.1871], ["Sc", 0.1932, 0.7227, 0.2134], ["O", 0.0486, 0.6155, 0.5353]]}, "structure_after_r2scan": {"lattice_angstrom": [[11.659, -0.011, -0.129], [-0.011, 12.016, -0.061], [-0.129, -0.061, 11.501]], "sites_fractional": [["Ba", 0.7978, 0.4604, 0.241], ["O", 0.0425, 0.6674, 0.0693], ["O", 0.1166, 0.6063, 0.3346], ["Ba", 0.6984, 0.7907, 0.2814], ["Sc", 0.5534, 0.3605, 0.0816], ["O", 0.8996, 0.4794, 0.7225], ["O", 0.4038, 0.1507, 0.3617], ["Sc", 0.3697, 0.4222, 0.5617], ["O", 0.8739, 0.791, 0.7492], ["O", 0.257, 0.3733, 0.4171], ["O", 0.1946, 0.3509, 0.1264], ["O", 0.7289, 0.4234, 0.5113], ["O", 0.5896, 0.6002, 0.3142], ["O", 0.5224, 0.1656, 0.8295], ["Sc", 0.5017, 0.0901, 0.9935], ["Ba", 0.4012, 0.9402, 0.2248], ["Sc", 0.5442, 0.683, 0.6809], ["O", 0.5057, 0.3998, 0.6995], ["Ba", 0.4386, 0.7489, 0.9434], ["Sc", 0.6999, 0.1566, 0.8047], ["O", 0.8279, 0.7865, 0.1041], ["Ba", 0.0457, 0.0062, 0.427], ["Sc", 0.0958, 0.4957, 0.1325], ["Sc", 0.526, 0.9443, 0.7253], ["O", 0.3161, 0.5862, 0.8916], ["O", 0.2228, 0.829, 0.8792], ["O", 0.3261, 0.0472, 0.0312], ["Sc", 0.3914, 0.1349, 0.5482], ["O", 0.7088, 0.3392, 0.7938], ["O", 0.4516, 0.4871, 0.1289], ["O", 0.7983, 0.0506, 0.8991], ["O", 0.6987, 0.4593, 0.0041], ["Sc", 0.9239, 0.2955, 0.6695], ["Sc", 0.5519, 0.2415, 0.3652], ["O", 0.0047, 0.9515, 0.9926], ["Sc", 0.4454, 0.6307, 0.222], ["O", 0.6717, 0.0295, 0.6942], ["O", 0.3342, 0.7404, 0.3116], ["O", 0.2183, 0.504, 0.5886], ["Sc", 0.8543, 0.5291, 0.5548], ["Ba", 0.7178, 0.8644, 0.9318], ["O", 0.5994, 0.6269, 0.8319], ["Ba", 0.8737, 0.6115, 0.9012], ["Sc", 0.0809, 0.3245, 0.9188], ["Sc", 0.6388, 0.3231, 0.6129], ["Sc", 0.0337, 0.2602, 0.1779], ["O", 0.9194, 0.2366, 0.8609], ["Sc", 0.5961, 0.5347, 0.466], ["O", 0.9505, 0.3858, 0.0497], ["O", 0.7037, 0.9152, 0.4812], ["Sc", 0.9815, 0.7028, 0.4023], ["Sc", 0.1706, 0.6565, 0.9314], ["Sc", 0.2643, 0.9107, 0.7283], ["O", 0.6962, 0.6452, 0.574], ["Sc", 0.9888, 0.8229, 0.1136], ["O", 0.1258, 0.1504, 0.2675], ["O", 0.4392, 0.2328, 0.0826], ["O", 0.0725, 0.6429, 0.7871], ["O", 0.4574, 0.5821, 0.5551], ["O", 0.9858, 0.403, 0.5359], ["O", 0.2521, 0.5974, 0.1199], ["O", 0.6373, 0.307, 0.2288], ["O", 0.9259, 0.821, 0.5209], ["O", 0.0925, 0.3309, 0.741], ["O", 0.6826, 0.2261, 0.0093], ["O", 0.4699, 0.4008, 0.9256], ["O", 0.848, 0.6092, 0.3858], ["O", 0.1269, 0.4848, 0.9536], ["O", 0.4085, 0.7939, 0.7043], ["O", 0.5116, 0.38, 0.4605], ["Sc", 0.8002, 0.3333, 0.9554], ["O", 0.5143, 0.9467, 0.8954], ["Sc", 0.5995, 0.4654, 0.8457], ["Sc", 0.1666, 0.1847, 0.6721], ["Sc", 0.4129, 0.2888, 0.8065], ["O", 0.1446, 0.8573, 0.6201], ["O", 0.8831, 0.1631, 0.1511], ["Sc", 0.0173, 0.753, 0.6639], ["Sc", 0.1828, 0.9584, 0.9824], ["O", 0.7743, 0.2068, 0.6296], ["O", 0.5126, 0.7631, 0.1526], ["O", 0.0915, 0.1771, 0.0197], ["O", 0.3853, 0.0037, 0.6399], ["O", 0.6353, 0.8181, 0.7106], ["O", 0.218, 0.1308, 0.5035], ["O", 0.1751, 0.051, 0.783], ["Sc", 0.9315, 0.105, 0.9962], ["Sc", 0.3188, 0.465, 0.0054], ["O", 0.0341, 0.8182, 0.2851], ["O", 0.0241, 0.4019, 0.2749], ["Sc", 0.2711, 0.21, 0.0552], ["O", 0.1956, 0.8586, 0.1189], ["Sc", 0.6979, 0.0776, 0.5245], ["O", 0.008, 0.1547, 0.6124], ["Sc", 0.247, 0.2205, 0.3606], ["Sc", 0.1088, 0.46, 0.4276], ["Sc", 0.0797, 0.4976, 0.6896], ["Ba", 0.2809, 0.701, 0.5231], ["O", 0.6874, 0.1324, 0.3552], ["O", 0.2669, 0.2946, 0.9069], ["O", 0.3311, 0.2642, 0.6478], ["O", 0.5993, 0.0319, 0.1257], ["Ba", 0.9518, 0.0009, 0.7455], ["Sc", 0.7618, 0.8045, 0.5979], ["O", 0.5599, 0.1815, 0.5404], ["Sc", 0.7079, 0.1524, 0.1779], ["Sc", 0.1891, 0.7207, 0.2216], ["O", 0.0195, 0.6188, 0.5575]]}, "run_times": ["r²SCAN and HSE06 on the channel's crystal in our DFT code (4 atoms): 11 s on 16 vCPUs (Intel Xeon).", "melt and quench of the insulator on the channel with PET-MAD, 10 runs (285 atoms): 756 to 1,455 s each on 16 vCPUs (AMD EPYC, Intel Xeon).", "r²SCAN relaxation of the stack in our DFT code, 10 runs (375 atoms): 367 to 1,126 s each on 16 vCPUs (AMD EPYC, Intel Xeon).", "melt, quench and vibrations of the glass with PET-MAD, on its energy's gradient, 6 runs (108 atoms): 1,756 to 2,033 s each on 4 vCPUs (Intel Xeon).", "r²SCAN relaxation of the glass in our DFT code, 6 runs (108 atoms): 149 to 285 s each on 16 vCPUs (AMD EPYC, Intel Xeon).", "levels of the glass in our DFT code, once with HSE06 and twice with dielectric-dependent PBE0, 6 runs (108 atoms): 293 to 520 s each on 16 vCPUs (AMD EPYC, Intel Xeon)."]}